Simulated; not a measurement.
{"formula": "Y5Al2Bi", "space_group": "I4/mcm", "property": "electric field gradients and quadrupole couplings", "method": {"name": "r²SCAN", "program": "dft", "known_error": "In our tests on 74 crystals, 83 quadrupole couplings of various elements lay typically 10% from the measured ones, and within 25% four times in five, though small ones can be far off."}, "notes": ["The gradients are for atoms at rest. Vzz is the tensor's principal value of largest size. A coupling is the size of eQVzz/h, for the isotope's tabulated quadrupole moment Q (Stone, IAEA, INDC(NDS)-0833, 2021, and for Bi arXiv:2503.19488). A site's number counts its element's sites in the structure's order. The gradients are calculated with harder PAW data than usual, which can change the gradients at elements other than Bi by about a tenth.", "Spin–orbit coupling is left out, which can move the gradients at and beside Bi. In our tests it moved some heavy elements' by next to nothing, and Bi's in Bi₂Se₃ by over half."], "caution": "Some of these results are doubtful; see the notes after them.", "values": {"sites": {"Y1": {"Vzz_1e21_V_per_m2": 11.3, "asymmetry": 0.0}, "Y2": {"Vzz_1e21_V_per_m2": -4.65, "asymmetry": 0.25}, "Al": {"Vzz_1e21_V_per_m2": -1.71, "asymmetry": 0.22, "isotope": "27Al", "quadrupole_coupling_size_MHz": 6.06, "highest_NQR_line_MHz": 1.8}, "Bi": {"Vzz_1e21_V_per_m2": -18.7, "asymmetry": 0.0, "Vzz_axis": "along c (towards a neighbouring Y)", "isotope": "209Bi", "quadrupole_coupling_size_MHz": 191, "highest_NQR_line_MHz": 31.8}}}, "structure": {"cell": {"a": 8.25, "c": 13.004}, "sites": [["Y", "4c", 0, 0, 0], ["Y", "16l", 0.1566, 0.6566, 0.1441], ["Al", "8h", 0.3601, 0.8601, 0], ["Bi", "4a", 0, 0, 0.25]], "relaxed_in": "r²SCAN", "starting_structure": "a calculated one from the Alexandria database"}, "ground_state": {"method": "r²SCAN", "program": "dft", "energy_above_hull_meV_per_atom": 4, "magnetic_order": "none"}, "notes_on_the_results": {"notes": ["By Löwdin's projections, Bi's p orbital along the axis of Vzz holds 1.32 electrons, and the two across it 1.28 each on average. These counts move charge from anions to cations, so they compare only between sites with like neighbours, and to about 0.03 electron. In our tests an imbalance of under 0.2 electron followed the gradient poorly.", "At Y1, Y2 and Al, a coarser mesh of k-points may change the gradient by up to a quarter, or by 0.04 × 10²¹ V/m² where it is small."]}, "run_times": {"this_property": ["r²SCAN single point with electric field gradients (16 atoms, 432 k-points, 800 eV cutoff): 31 s on 16 vCPUs (AMD EPYC).", "r²SCAN single point with electric field gradients (16 atoms, 200 k-points, 800 eV cutoff): 57 s on 4 vCPUs (AMD EPYC).", "r²SCAN single point (16 atoms, 200 k-points): 29 s on 4 vCPUs (AMD EPYC).", "Together these used 14 vCPU-minutes."]}}